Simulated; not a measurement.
{"formula": "SrCdGa4O8", "space_group": "Imm2", "property": "effective masses", "method": {"name": "r²SCAN without spin–orbit coupling or phonons, as the bare bands' conductivity masses, averaged over each edge's carriers at 300 K", "program": "The DFT code and BoltzTraP2 26.3.1", "known_error": "We have no test on bands as narrow as its holes', whose masses depend strongly on the functional, and whose real carriers often hop as small polarons, while in our tests the electrons' masses of 12 semiconductors were 8% off HSE06's."}, "notes": ["A carrier's mass is the harmonic mean over directions.", "The distance to the next band is the least at one k-point, among the states within 0.1 eV of the edge.", "Coordinates of k are in the reciprocal axes of the conventional cell.", "The remaining notes are on the crystal's structure and ground state.", "The gap in r²SCAN is typically 20 to 30% too narrow, by our tests."], "values": {"electron_mass_mₑ": 0.31, "electron_masses_by_direction_mₑ": {"along b": 0.3, "along c": 0.31, "along a": 0.32}, "electron_density_of_states_mass_mₑ": 0.3, "effective_density_of_conduction_states_at_300_K_per_cm3": 4.2e+18, "conduction_bottom_at": "Γ", "distance_to_the_next_conduction_band_eV": 4.17, "hole_mass_mₑ": 3.9, "hole_masses_by_direction_mₑ": {"along a": 1.8, "along b": 5.7, "along c": 18}, "hole_density_of_states_mass_mₑ": 7.5, "effective_density_of_valence_states_at_300_K_per_cm3": 5.1e+20, "valence_top_at": "near k = (0, 0.47, 0)", "distance_to_the_next_valence_band_eV": 0.01}, "structure": {"cell": {"a": 8.002, "b": 9.074, "c": 5.111}, "sites": [["Sr", "2a", 0, 0, 0], ["Cd", "2b", 0, 0.5, 0.4366], ["Ga", "8e", 0.2131, 0.3343, 0.9628], ["O", "4c", 0.18, 0, 0.5808], ["O", "4d", 0, 0.3269, 0.0965], ["O", "8e", 0.2093, 0.3407, 0.6018]], "relaxed_in": "r²SCAN", "starting_structure": "a calculated one, made by putting other elements into a structure from the Materials Project or the Crystallography Open Database and relaxing it with the learned potential PET-OMat"}, "ground_state": {"method": "r²SCAN", "program": "dft", "energy_above_hull_meV_per_atom": 36, "magnetic_order": "none"}, "run_times": {"this_property": ["r²SCAN single point with band energies, 2 runs (14 atoms, 45 k-points): 17 s (bands at 54 k-points) and 29 s (bands at 67 k-points) on 4 vCPUs (Intel Xeon).", "r²SCAN single point with band energies, 4 runs (14 atoms, 45 k-points): from 10 s (bands at 254 k-points) to 22 s (bands at 320 k-points) on 16 vCPUs, summing to 62 s.", "BoltzTraP2, band interpolation and Boltzmann transport (14 atoms, 6 bands, 614 irreducible k-points): 19 s on 4 vCPUs (AMD EPYC).", "Together these used 21 vCPU-minutes."]}}